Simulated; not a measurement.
{"formula": "BaCr4S7", "space_group": "P2_1/c", "property": "band gap and magnetic moments under pressure", "method": {"name": "r²SCAN, from cells of slightly less and more volume with the shape and atoms relaxed, at 0 K", "program": "dft", "known_error": "In our tests of r²SCAN on nine mostly stiff crystals without moments, the gap's dE/d ln V was on average 1.0 eV from the measured one and its dE/dP 7 meV per GPa, though a soft crystal's error per GPa can be many times that, and those tests say nothing of a magnet's slopes."}, "notes": ["The remaining notes are on the crystal's structure and ground state.", "r²SCAN can choose the wrong magnetic order, or give one to a crystal that really has none."], "caution": "Some of these results are doubtful; see the notes after them.", "values": {"gap_slope_with_pressure_meV_per_GPa": -8.7, "gap_slope_with_log_volume_eV": 0.55, "least_direct_gap_slope_with_log_volume_eV": 0.55, "log_moment_slope_with_log_volume": 0.35, "hydrostatic_bulk_modulus_GPa": 62.4}, "structure": {"cell": {"a": 6.79, "b": 22.885, "c": 5.943, "beta": 89.97}, "sites": [["Ba", "4e", 0.1281, 0.1721, 0.1068], ["Cr", "4e", 0.1279, 0.5005, 0.2317], ["Cr", "4e", 0.3688, 0.7494, 0.1184], ["Cr", "4e", 0.3706, 0.6274, 0.7412], ["Cr", "4e", 0.3751, 0.0076, 0.2558], ["S", "4e", 0.1196, 0.062, 0.4168], ["S", "4e", 0.1279, 0.5555, 0.5866], ["S", "4e", 0.1365, 0.7005, 0.865], ["S", "4e", 0.3725, 0.5605, 0.0606], ["S", "4e", 0.3684, 0.6695, 0.3787], ["S", "4e", 0.3792, 0.0596, 0.9047], ["S", "4e", 0.3987, 0.2009, 0.6353]], "relaxed_in": "r²SCAN", "starting_structure": "a calculated one from the Materials Project"}, "ground_state": {"method": "r²SCAN", "program": "dft", "energy_above_hull_meV_per_atom": 8, "band_gap_eV": 0.98, "magnetic_order": "antiferromagnetic"}, "notes_on_the_results": {"notes": ["With 2% less and more volume (steps of 0.02 in ln V), and the shape and atoms relaxed, in the same magnetic order, the pressure changes by +1.31 and −1.19 GPa, which is a bulk modulus of 62.4 GPa. Each 1% of volume changes a by 0.38%, b by 0.32% and c by 0.29%, and the angles too.", "The r²SCAN gap changes by −11 meV when squeezed and by +11 meV when stretched, so dE/d ln V is 0.55 eV and dE/dP is −8.7 meV per GPa.", "The gap stays direct, so the least direct gap has nearly the same slope.", "The integral of the spin density's size, which is 1.07 μB per atom, changes by −0.71% when squeezed and by +0.69% when stretched, so d ln m/d ln V is 0.35.", "A slope of under 1 eV in the volume is within the method's error, so even its sign is unsure.", "The remaining notes are on the crystal's structure and ground state.", "Without a U, the gap in r²SCAN of a compound with moments on an open d shell can be several times too narrow."]}, "run_times": {"this_property": ["r²SCAN relaxation in a fixed cell, 7 runs (96 atoms, 24 k-points, spin-polarised): from 1.8 min (3 steps) to 5.0 min (6 steps) on 16 vCPUs (AMD EPYC), summing to 27 min.", "r²SCAN single point with band energies, 3 runs (96 atoms, 24 k-points, bands at 25 k-points, spin-polarised): 2.7 to 4.3 min each on 16 vCPUs (AMD EPYC), summing to 10 min.", "Together these used 10 vCPU-hours."]}}